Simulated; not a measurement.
{"formula": "FeAgZn", "space_group": "P4/nmm", "property": "magnetic ground state among collinear orders", "method": {"name": "r²SCAN", "program": "dft", "known_error": "On metals of V to Ni other than oxides and halides in our tests, it told rightly whether a magnet has a net moment or is an antiferromagnet in 82 of 96, made strong magnets' net moments 14% too large on average, and gave moments to 13 of 22 that have no magnetic order. Its competing phases and elements may have used any of our builds. Put on one zero, their energies agreed within 0.13 meV per atom in nine of ten, but about one magnetic run in fifty ended in another state."}, "notes": ["The moments are spins alone, and a site's is that within a sphere whose radius is about 0.4 of its atom's shortest bond.", "r²SCAN puts the magnetic metals Cr, Fe and Co too low in energy beside many of their compounds, so one that has been made can seem unstable, most of all where that element is among its competing phases.", "Plain r²SCAN's moments in the antiferromagnetic metals that we tested were about right where the measured ones are large, but 1 to 2 μB too high where those are about 2 μB or less. Plain r²SCAN also gives moments, small or large, to many metals that have no magnetic order."], "caution": "Some of these results are doubtful; see the notes after them.", "values": {"magnetic_order": "antiferromagnetic", "kind_of_order_is_decided_in_this_method": true, "net_moment_μB_per_formula_unit": 0.0, "site_moments_μB": {"Fe": [2.76, -2.76], "Zn": [0.05, -0.05]}, "list_of_orders": [{"order": "the ground state's order (spins opposed in none of the Fe–Fe pairs at 2.43 Å, none at 2.99 Å and all at 8.69 Å)", "energy_meV_per_magnetic_atom": -16.2}, {"order": "parallel spins", "energy_meV_per_magnetic_atom": 0}, {"order": "spins opposed in 1/4 of the Fe–Fe pairs at 2.43 Å, half at 2.99 Å and 3/4 at 8.69 Å", "energy_meV_per_magnetic_atom": 85}, {"order": "spins opposed in half of the Fe–Fe pairs at 2.43 Å, half at 2.99 Å and half at 8.69 Å", "energy_meV_per_magnetic_atom": 173}, {"order": "spins opposed in all of the Fe–Fe pairs at 2.43 Å, none at 2.99 Å and none at 8.69 Å", "energy_meV_per_magnetic_atom": 440}]}, "structure": {"origin_choice": 2, "cell": {"a": 3, "c": 9.52}, "sites": [["Fe", "2c", 0.25, 0.25, 0.0626], ["Ag", "2c", 0.25, 0.25, 0.395], ["Zn", "2c", 0.25, 0.25, 0.783]], "relaxed_in": "r²SCAN", "starting_structure": "a calculated one from the Alexandria database"}, "ground_state": {"method": "r²SCAN", "program": "dft", "energy_above_hull_meV_per_atom": 51}, "notes_on_the_results": {"notes": ["By their coarse meshes of k-points, the list's energies can be several meV off.", "Spins are parallel out to 8.49 Å, and opposed in all of the Fe–Fe pairs at 8.59 Å and in none at 8.83 Å. The spins form (001) layers 1.2 to 8.3 Å apart, two up and two down.", "This is the lowest state found from nine collinear starts. The list's distances and energies, per Fe, are from rougher runs with fewer k-points, on the structure relaxed from parallel spins. With the two compared states relaxed and with the full k-points, this state lies 9.2 meV per Fe below parallel spins. The list leaves out further states, from +196 up."]}}